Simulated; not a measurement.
{"series": "Ions by the loss of I from RhIₙ, in the gas", "what_changes": "the number of I ligands, n", "about": "These values are gathered from the members' own records, and the series may have further members that aren't given here. A pair of members is compared in the methods that have both. The methods disagree on it if two put it in opposite orders, each by more than any stated margin, and it's otherwise too close to tell if one is within that margin. Signs are counted likewise. A percentage is null where the mean size is within the margin. Agreement between methods doesn't show that they're right.", "quantities": [{"quantity": "the threshold at 0 K of dissociative attachment, with the electron on what is lost, in eV", "methods_and_checks": ["A threshold is the least energy that an electron has to bring for the parts at rest, with no barrier or resonance calculated, and a negative one means that the step gives out energy. Single points in PySCF, in a triple-zeta basis with diffuse functions (quadruple zeta for CCSD(T)), on ωB97X-D3(BJ) structures, with a shared spin–orbit shift and, unless the value is vertical, zero-point energy. A member may never have been made. Each ion has the lowest form that any start reached. Other isomers weren't searched for, and may lie lower. Thresholds of attachment aren't checked against measurements."], "members": [{"member": "e⁻ + RhI → Rh + I⁻", "note": "The doublet of Rh lies too close to its quartet to be sure of its spin. One determinant may give only part of the spin–orbit lowering of the free Rh, so thresholds that produce it may be too high.", "ωB97M-V": -0.19, "PBE0-D3(BJ)": -0.3, "r²SCAN-D4": -0.32, "B2GP-PLYP-D3(BJ)": -0.27, "CCSD(T)": -0.36}, {"member": "e⁻ + RhI2 → RhI + I⁻", "note": "The methods disagree on the spin of RhI2: the doublet is lower in B2GP-PLYP-D3(BJ), by up to 0.07 eV. The relaxed RhI2 is taken as the quartet in every method.", "ωB97M-V": -1.18, "PBE0-D3(BJ)": -0.86, "r²SCAN-D4": -0.62, "B2GP-PLYP-D3(BJ)": -1.07, "CCSD(T)": -0.95}, {"member": "e⁻ + RhI3 → RhI2 + I⁻", "note": "The methods disagree on the spin of RhI3: the triplet is lower in r²SCAN-D4, by up to 0.04 eV. The relaxed RhI3 is taken as the singlet in every method. The methods disagree on the spin of RhI2: the doublet is lower in B2GP-PLYP-D3(BJ), by up to 0.07 eV. The relaxed RhI2 is taken as the quartet in every method. Its own record has more doubts.", "ωB97M-V": -1.52, "PBE0-D3(BJ)": -1.42, "r²SCAN-D4": -1.31, "B2GP-PLYP-D3(BJ)": -0.64, "CCSD(T)": -1.19}, {"member": "e⁻ + RhI4 → RhI3 + I⁻", "note": "The methods disagree on the spin of RhI3: the triplet is lower in r²SCAN-D4, by up to 0.04 eV. The relaxed RhI3 is taken as the singlet in every method.", "ωB97M-V": -1.85, "PBE0-D3(BJ)": -1.42, "r²SCAN-D4": -1.21, "B2GP-PLYP-D3(BJ)": -1.4, "CCSD(T)": -1.61}], "agreement": {"margin": 0.05, "all methods": {"on_each_member's_sign": {"agree": 4, "disagree": 0}, "on_each_pair's_order": {"agree": 4, "disagree": 2}}, "PBE0-D3(BJ) against ωB97M-V": {"on_each_member's_sign": {"agree": 4, "disagree": 0}, "on_each_pair's_order": {"agree": 5, "disagree": 0, "too_close_to_tell": 1}, "mean_difference": 0.185, "mean_absolute_difference_as_percent_of_the_mean_size": 20.3, "mean_absolute_difference_in_changes_between_members_as_percent_of_their_mean_size": 34.6}, "r²SCAN-D4 against ωB97M-V": {"on_each_member's_sign": {"agree": 4, "disagree": 0}, "on_each_pair's_order": {"agree": 5, "disagree": 1}, "mean_difference": 0.32, "mean_absolute_difference_as_percent_of_the_mean_size": 32.5, "mean_absolute_difference_in_changes_between_members_as_percent_of_their_mean_size": 50.0}, "B2GP-PLYP-D3(BJ) against ωB97M-V": {"on_each_member's_sign": {"agree": 4, "disagree": 0}, "on_each_pair's_order": {"agree": 5, "disagree": 1}, "mean_difference": 0.34, "mean_absolute_difference_as_percent_of_the_mean_size": 32.1, "mean_absolute_difference_in_changes_between_members_as_percent_of_their_mean_size": 60.5}, "CCSD(T) against ωB97M-V": {"on_each_member's_sign": {"agree": 4, "disagree": 0}, "on_each_pair's_order": {"agree": 6, "disagree": 0}, "mean_difference": 0.158, "mean_absolute_difference_as_percent_of_the_mean_size": 20.5, "mean_absolute_difference_in_changes_between_members_as_percent_of_their_mean_size": 28.4}}}, {"quantity": "the threshold at 0 K of dissociative ionisation, in eV", "methods_and_checks": ["A threshold is the least energy that an electron has to bring for the parts at rest, with no barrier or resonance calculated, and a negative one means that the step gives out energy. Single points in PySCF, in a triple-zeta basis with diffuse functions (quadruple zeta for CCSD(T)), on ωB97X-D3(BJ) structures, with a shared spin–orbit shift and, unless the value is vertical, zero-point energy. A member may never have been made. Each ion has the lowest form that any start reached. Other isomers weren't searched for, and may lie lower. The check that follows covers only the members that are marked as within it. On 16 measured thresholds of dissociative ionisation (of halomethanes, three hydrides and three carbonyls), ωB97M-V is off by a mean of 0.25 eV (2.1%), which passes the limit of 3% that was set beforehand, as do its trends."], "members": [{"member": "e⁻ + RhI → Rh⁺ + I + 2 e⁻", "note": "The spin–orbit shift, which is only rough for a transition metal's ions, is 0.28 eV for this value. One determinant may give only part of the spin–orbit lowering of the free Rh⁺, so thresholds that produce it may be too high.", "ωB97M-V": 9.85, "PBE0-D3(BJ)": 10.19, "r²SCAN-D4": 10.39, "B2GP-PLYP-D3(BJ)": 10.04, "CCSD(T)": 10.01}, {"member": "e⁻ + RhI2 → RhI⁺ + I + 2 e⁻", "note": "The methods disagree on the spin of RhI2: the doublet is lower in B2GP-PLYP-D3(BJ), by up to 0.07 eV. The relaxed RhI2 is taken as the quartet in every method. The spin–orbit shift, which is only rough for a transition metal's ions, is 0.44 eV for this value. Its own record has more doubts.", "ωB97M-V": 10.03, "PBE0-D3(BJ)": 10.33, "r²SCAN-D4": 10.5, "B2GP-PLYP-D3(BJ)": 10.14, "CCSD(T)": 10.24}, {"member": "e⁻ + RhI3 → RhI2⁺ (rearranged) + I + 2 e⁻", "note": "RhI2⁺ has 1 new I–I contact at a bonding distance (2.68 Å). So this value isn't comparable with an intact ion's. The methods disagree on the spin of RhI3: the triplet is lower in r²SCAN-D4, by up to 0.04 eV. The relaxed RhI3 is taken as the singlet in every method. ωB97M-V is 0.50 eV from CCSD(T) for this value, so the main value is unsure. Its own record has more doubts.", "ωB97M-V": 10.0, "PBE0-D3(BJ)": 10.34, "r²SCAN-D4": 10.77, "B2GP-PLYP-D3(BJ)": 10.87, "CCSD(T)": 10.5}, {"member": "e⁻ + RhI4 → RhI3⁺ (rearranged) + I + 2 e⁻", "note": "RhI3⁺ has 2 new I–I contacts at a bonding distance (2.84 Å). So this value isn't comparable with an intact ion's. The quartet of RhI3⁺ lies too close to its doublet to be sure of its spin.", "ωB97M-V": 9.84, "PBE0-D3(BJ)": 10.17, "r²SCAN-D4": 10.65, "B2GP-PLYP-D3(BJ)": 10.58, "CCSD(T)": 10.13}], "agreement": {"margin": 0.05, "all methods": {"on_each_member's_sign": {"agree": 4, "disagree": 0}, "on_each_pair's_order": {"agree": 3, "disagree": 1, "too_close_to_tell": 2}}, "PBE0-D3(BJ) against ωB97M-V": {"on_each_member's_sign": {"agree": 4, "disagree": 0}, "on_each_pair's_order": {"agree": 4, "disagree": 0, "too_close_to_tell": 2}, "mean_difference": 0.328, "mean_absolute_difference_as_percent_of_the_mean_size": 3.3, "mean_absolute_difference_in_changes_between_members_as_percent_of_their_mean_size": 18.1}, "r²SCAN-D4 against ωB97M-V": {"on_each_member's_sign": {"agree": 4, "disagree": 0}, "on_each_pair's_order": {"agree": 3, "disagree": 1, "too_close_to_tell": 2}, "mean_difference": 0.648, "mean_absolute_difference_as_percent_of_the_mean_size": 6.5, "mean_absolute_difference_in_changes_between_members_as_percent_of_their_mean_size": 173.6}, "B2GP-PLYP-D3(BJ) against ωB97M-V": {"on_each_member's_sign": {"agree": 4, "disagree": 0}, "on_each_pair's_order": {"agree": 3, "disagree": 1, "too_close_to_tell": 2}, "mean_difference": 0.478, "mean_absolute_difference_as_percent_of_the_mean_size": 4.8, "mean_absolute_difference_in_changes_between_members_as_percent_of_their_mean_size": 393.1}, "CCSD(T) against ωB97M-V": {"on_each_member's_sign": {"agree": 4, "disagree": 0}, "on_each_pair's_order": {"agree": 4, "disagree": 0, "too_close_to_tell": 2}, "mean_difference": 0.29, "mean_absolute_difference_as_percent_of_the_mean_size": 2.9, "mean_absolute_difference_in_changes_between_members_as_percent_of_their_mean_size": 152.8}}}, {"quantity": "the threshold at 0 K of dissociative attachment, with the electron on what remains, in eV", "methods_and_checks": ["A threshold is the least energy that an electron has to bring for the parts at rest, with no barrier or resonance calculated, and a negative one means that the step gives out energy. Single points in PySCF, in a triple-zeta basis with diffuse functions (quadruple zeta for CCSD(T)), on ωB97X-D3(BJ) structures, with a shared spin–orbit shift and, unless the value is vertical, zero-point energy. A member may never have been made. Each ion has the lowest form that any start reached. Other isomers weren't searched for, and may lie lower. Thresholds of attachment aren't checked against measurements."], "members": [{"member": "e⁻ + RhI → Rh⁻ + I", "note": "The spin–orbit shift, which is only rough for a transition metal's ions, is 0.28 eV for this value. One determinant may give only part of the spin–orbit lowering of the free Rh⁻, so thresholds that produce it may be too high.", "ωB97M-V": 1.74, "PBE0-D3(BJ)": 1.75, "r²SCAN-D4": 1.67, "B2GP-PLYP-D3(BJ)": 1.67, "CCSD(T)": 1.44}, {"member": "e⁻ + RhI2 → RhI⁻ + I", "note": "The methods disagree on the spin of RhI2: the doublet is lower in B2GP-PLYP-D3(BJ), by up to 0.07 eV. The relaxed RhI2 is taken as the quartet in every method. In the reference determinant of CCSD(T), RhI⁻ is a mixture of spins (⟨S²⟩ is 1.34, against 0.75 for a pure doublet), which makes CCSD(T) less sure.", "ωB97M-V": 0.08, "PBE0-D3(BJ)": 0.54, "r²SCAN-D4": 0.71, "B2GP-PLYP-D3(BJ)": 0.17, "CCSD(T)": 0.31}, {"member": "e⁻ + RhI3 → RhI2⁻ + I", "note": "The methods disagree on the spin of RhI3: the triplet is lower in r²SCAN-D4, by up to 0.04 eV. The relaxed RhI3 is taken as the singlet in every method. ωB97M-V is 0.49 eV from CCSD(T) for this value, so the main value is unsure. Its own record has more doubts.", "ωB97M-V": -2.32, "PBE0-D3(BJ)": -1.85, "r²SCAN-D4": -1.62, "B2GP-PLYP-D3(BJ)": -1.42, "CCSD(T)": -1.83}, {"member": "e⁻ + RhI4 → RhI3⁻ + I", "note": "The methods disagree on the spin of RhI3⁻: the doublet is lower in B2GP-PLYP-D3(BJ), by up to 0.02 eV. The relaxed RhI3⁻ is taken as the quartet in every method. ωB97M-V is 0.53 eV from CCSD(T) for this value, so the main value is unsure. Its own record has more doubts.", "ωB97M-V": -2.85, "PBE0-D3(BJ)": -2.27, "r²SCAN-D4": -1.93, "B2GP-PLYP-D3(BJ)": -1.69, "CCSD(T)": -2.32}], "agreement": {"margin": 0.05, "all methods": {"on_each_member's_sign": {"agree": 4, "disagree": 0}, "on_each_pair's_order": {"agree": 6, "disagree": 0}}, "PBE0-D3(BJ) against ωB97M-V": {"on_each_member's_sign": {"agree": 4, "disagree": 0}, "on_each_pair's_order": {"agree": 6, "disagree": 0}, "mean_difference": 0.38, "mean_absolute_difference_as_percent_of_the_mean_size": 21.7, "mean_absolute_difference_in_changes_between_members_as_percent_of_their_mean_size": 10.6}, "r²SCAN-D4 against ωB97M-V": {"on_each_member's_sign": {"agree": 4, "disagree": 0}, "on_each_pair's_order": {"agree": 6, "disagree": 0}, "mean_difference": 0.545, "mean_absolute_difference_as_percent_of_the_mean_size": 33.2, "mean_absolute_difference_in_changes_between_members_as_percent_of_their_mean_size": 18.8}, "B2GP-PLYP-D3(BJ) against ωB97M-V": {"on_each_member's_sign": {"agree": 4, "disagree": 0}, "on_each_pair's_order": {"agree": 6, "disagree": 0}, "mean_difference": 0.52, "mean_absolute_difference_as_percent_of_the_mean_size": 31.8, "mean_absolute_difference_in_changes_between_members_as_percent_of_their_mean_size": 27.8}, "CCSD(T) against ωB97M-V": {"on_each_member's_sign": {"agree": 4, "disagree": 0}, "on_each_pair's_order": {"agree": 6, "disagree": 0}, "mean_difference": 0.237, "mean_absolute_difference_as_percent_of_the_mean_size": 22.2, "mean_absolute_difference_in_changes_between_members_as_percent_of_their_mean_size": 17.0}}}]}